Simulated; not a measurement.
{"formula": "Al2W3O12", "space_group": "Pbcn", "property": "the optical frequencies, with the atoms that move in each", "method": {"name": "lattice dynamics at Γ, starting from the crystal as relaxed in AM05", "program": "VASP 6.6.1", "run_in": "AM05", "as_run": ["VASP calculated the vibrations at Γ from displacements in AM05, for the relaxed crystal."], "in_general": "The harmonic frequencies at the zone centre of the primitive cell are calculated in the ground state's own method and magnetic order, for a metal or an insulator. They leave out the longitudinal shift, anharmonicity and the rest of the zone, so they can't show that a crystal is stable. Against 15 or more crystals' measurements, r²SCAN's and HSE06's highest frequency was typically 2 or 3% off, more if soft. Our DFT code gives the force constants, or VASP the forces on displaced atoms, from which our own scripts take them. The scripts impose the crystal's symmetry and the acoustic sum rule, and find the modes."}, "notes": ["VASP calculated the vibrations at Γ from displacements in AM05, for the relaxed crystal."], "structure": {"cell": {"a": 12.762, "b": 9.121, "c": 9.215}, "sites": [["Al", "8d", 0.1181, 0.2503, 0.0329], ["W", "4c", 0, 0.5256, 0.25], ["W", "8d", 0.1443, 0.107, 0.3839], ["O", "8d", 0.0228, 0.186, 0.4333], ["O", "8d", 0.0678, 0.3624, 0.8757], ["O", "8d", 0.0924, 0.413, 0.1584], ["O", "8d", 0.1385, 0.0852, 0.9124], ["O", "8d", 0.1647, 0.141, 0.196], ["O", "8d", 0.2456, 0.1853, 0.491]], "relaxed_in": "AM05", "starting_structure": "a calculated one from the Materials Project"}, "values": {"lowest_optical_vibration_at_Γ_in_cm⁻¹": 43, "highest_vibration_at_Γ_without_the_longitudinal_shift_in_cm⁻¹": 1041}, "notes_on_the_results": {"notes": ["Optical vibrations at Γ in cm⁻¹, each with the element that has the largest share of its kinetic energy: 43 (79% O), 55 (53% O), 57 (61% W), 58 (65% W), 63 (65% W), 70 (65% W), 70 (61% W), 71 (52% W), 73 (54% W), 75 (64% W), 76 (52% W), 79 (72% W), 89 (80% O), 89 (53% O), 91 (62% W), 91 (82% O), 91 (54% O), 91 (65% W), 92 (69% W), 98 (63% W), 100 (67% W), 102 (66% O), 105 (68% W), 107 (69% O), 110 (54% W), 111 (72% W), 116 (59% O), 116 (50% O), 118 (75% W), 123 (73% W), 124 (78% W), 125 (59% W), 126 (55% W), 128 (68% W), 129 (64% W), 130 (75% W), 130 (74% W), 147 (79% O), 150 (68% W), 155 (75% O), 155 (70% O), 157 (96% O), 157 (61% W), 158 (60% W), 160 (53% O), 172 (84% O), 177 (71% O), 189 (84% O), 190 (85% O), 192 (75% O), 196 (83% O), 202 (82% O), 202 (89% O), 208 (76% O), 209 (78% O), 214 (89% O), 219 (91% O), 222 (84% O), 222 (79% O), 225 (83% O), 228 (92% O), 231 (90% O), 237 (86% O), 241 (91% O), 243 (90% O), 258 (95% O), 258 (79% O), 264 (96% O), 266 (82% O), 267 (76% O), 268 (75% O), 273 (90% O), 274 (80% O), 276 (85% O), 280 (81% O), 282 (90% O), 284 (80% O), 286 (87% O), 286 (80% O), 288 (88% O), 289 (85% O), 290 (87% O), 291 (79% O), 292 (80% O), 293 (87% O), 295 (84% O), 298 (89% O), 301 (86% O), 304 (87% O), 304 (93% O), 310 (78% O), 310 (83% O), 313 (88% O), 314 (93% O), 321 (92% O), 324 (88% O), 324 (81% O), 324 (84% O), 330 (88% O), 334 (86% O), 334 (92% O), 335 (80% O), 337 (88% O), 339 (83% O), 339 (79% O), 344 (92% O), 345 (74% O), 346 (85% O), 351 (89% O), 351 (96% O), 355 (80% O), 356 (71% O), 357 (88% O), 359 (97% O), 364 (81% O), 364 (94% O), 365 (91% O), 374 (77% O), 375 (95% O), 376 (88% O), 377 (88% O), 378 (79% O), 378 (83% O), 381 (95% O), 381 (88% O), 383 (80% O), 384 (97% O), 389 (87% O), 393 (85% O), 409 (66% Al), 409 (75% Al), 415 (71% Al), 415 (71% Al), 416 (60% Al), 417 (75% Al), 419 (67% Al), 422 (70% Al), 422 (61% Al), 422 (66% Al), 424 (57% Al), 427 (66% Al), 429 (54% Al), 432 (54% Al), 438 (59% Al), 447 (59% Al), 452 (73% Al), 457 (68% Al), 457 (75% Al), 457 (55% Al), 460 (72% Al), 482 (71% Al), 494 (73% Al), 496 (72% Al), 834 (89% O), 837 (89% O), 838 (89% O), 839 (89% O), 840 (89% O), 845 (89% O), 848 (89% O), 849 (89% O), 849 (89% O), 851 (89% O), 856 (89% O), 880 (90% O), 882 (90% O), 885 (90% O), 886 (90% O), 889 (90% O), 893 (90% O), 893 (90% O), 894 (90% O), 896 (91% O), 897 (91% O), 900 (91% O), 900 (90% O), 901 (91% O), 902 (90% O), 908 (91% O), 909 (91% O), 909 (91% O), 909 (91% O), 983 (92% O), 985 (94% O), 990 (96% O), 1002 (96% O), 1006 (97% O), 1016 (96% O), 1017 (96% O), 1019 (97% O), 1021 (98% O), 1022 (98% O), 1025 (96% O), 1026 (97% O), 1027 (95% O), 1029 (94% O), 1034 (96% O), 1034 (97% O), 1037 (98% O), 1038 (95% O), 1041 (100% O). In a polar crystal these are the transverse frequencies.", "Each element's frequency in cm⁻¹, if one of its atoms moved in every primitive cell, all in step, with the other atoms held, as a root mean square over sites and directions: Al 405, W 318 and O 574. The root mean square of all the frequencies at Γ, with the three acoustic ones as zero, is 519 cm⁻¹."]}, "run_times": {"this_calculation": ["VASP, AM05 forces in one displaced cell for Γ phonons, 51 runs (68 atoms, 8 k-points): 26 min to 2.3 h each on 16 vCPUs, summing to 71 h."]}}